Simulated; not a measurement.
{"formula": "RbLi2SbS4", "space_group": "I-42m", "property": "refractive index and optical absorption", "method": {"name": "r²SCAN+rVV10 by independent particles, moved to HSE06's gap, without excitons, local fields, phonons or spin–orbit coupling", "program": "dft", "known_error": "In our tests on 54 crystals with direct gaps over 1.2 eV, it missed the refractive index measured below the gap by 3% on average, while Abbe numbers were about a quarter too high, and absorption near the edge was often only half the measured."}, "notes": ["If p, d or f levels of Sb form a band edge, spin–orbit coupling mixes them, which can brighten a weak or forbidden transition, though not one that parity forbids.", "The onsets share the error of HSE06's gap. In our tests on 150 semiconductors to which it gave 1 to 4 eV, HSE06 missed the measured gap by 0.3 eV on average, and was up to about 1 eV too narrow in ionic ones.", "Coordinates of k are in the reciprocal axes of the conventional cell.", "The remaining notes are on the crystal's structure and ground state.", "The gap in r²SCAN+rVV10 is typically 20 to 30% too narrow, by our tests."], "structure": {"cell": {"a": 6.791, "c": 8.517}, "sites": [["Rb", "2a", 0, 0, 0], ["Li", "4d", 0, 0.5, 0.25], ["Sb", "2b", 0, 0, 0.5], ["S", "8i", 0.1981, 0.1981, 0.3395]], "relaxed_in": "r²SCAN+rVV10", "starting_structure": "a calculated one from the Alexandria database"}, "values": {"refractive_index_at_long_wavelengths": 2.09, "electronic_permittivity": 4.38, "refractive_index_at_589_nm": 2.18, "refractive_index_at_589_nm_by_polarisation": {"across c": 2.2, "along c": 2.16}, "birefringence_at_long_wavelengths": 0.028, "birefringence_at_589_nm": 0.034, "abbe_number": 16, "onset_of_direct_absorption_at_1_per_μm_eV": 3.78, "onset_above_band_gap_eV": 0.49, "onset_of_direct_absorption_at_10_per_μm_eV": 3.93, "direct_absorption_at_589_nm_per_μm": 0, "efficiency_of_an_ideal_solar_cell_0.5_μm_thick_by_direct_absorption_percent": 0.5}, "ground_state": {"method": "r²SCAN+rVV10", "program": "dft", "energy_above_hull_meV_per_atom": 4, "magnetic_order": "none"}, "notes_on_the_results": {"notes": ["Every transition is moved up by 0.74 eV, which makes the least direct gap 3.29 eV, as in HSE06. That is also its band gap.", "The transition across r²SCAN+rVV10's least direct gap, at the zone-boundary point k = (0, 0, 1), is forbidden or nearly so: its Kane energy 2|p|²/m is under 0.01 eV. The first transition at that point whose mean Kane energy is 1 eV or more lies 1.77 eV higher.", "Direct absorption that is under 1 per μm, but can still matter in a thick piece, begins at the least direct gap of 3.29 eV.", "The polarisations' onsets lie close together: their spread, from where one reaches 1 per μm to where all do, is 0.08 eV.", "Up to 10 eV, the mean ε₂, smoothed by 0.1 eV, has peaks of 4.5 at 4.4 eV, 11 at 6.7 eV and 5.5 at 8.8 eV."]}, "run_times": {"this_property": ["HSE06 single point with band energies (8 atoms, 75 k-points, bands at 6 k-points): 19 s on 16 vCPUs (Intel Xeon).", "r²SCAN+rVV10 single point with independent-particle optics (8 atoms, 5×5×5 k-mesh, 64 bands, k·p interpolation between the k-points): 48 s on 4 vCPUs (Intel Xeon).", "r²SCAN+rVV10 single point with independent-particle optics (8 atoms, 5×5×5 k-mesh, 1 k-point for the optics, 17 empty bands): 28 s on 4 vCPUs (Intel Xeon).", "Together these used 10 vCPU-minutes."]}}